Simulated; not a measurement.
{"property": "XPS core-level shifts at a defect", "host": "cuprite Cu₂O", "formula": "Cu2O", "space_group": "Pn-3m", "defect": "Zn on a site of Cu next to a vacancy of O", "symbol": "Zn_Cu–v_O(-1)", "charge": -1, "series": ["Core-level shifts of Zn in cuprite Cu₂O", "Core-level shifts of the host's atoms around a guest on a site of Cu next to a vacancy of O in cuprite Cu₂O"], "method": "Every value is calculated by DFT, and not measured, in the plane-wave PAW program VASP 6.6.1. The cell has 120 sites, on a lattice from r²SCAN in our DFT code, with one mean-value k-point, a cutoff of 410 eV, a finer grid for the density than usual and the PAW files Cu, O and Zn. The start is the lowest state of this charge in an earlier search of many sites, shapes and spins, in r²SCAN and HSE06. Its relaxation is in the meta-GGA r²SCAN, as a closed shell. That state's bonds, charges and core levels are used to choose at most three atoms, within 5.5 Å of the defect. On that structure, r²SCAN, the screened hybrid HSE06 and the GGA PBEsol give each one's binding energy as the difference of two total energies (ΔSCF), without and with a whole core hole. Its electron leaves the cell, the valence electrons relax, and the atoms and the other core electrons are held. The hole has no spin, and there is no spin–orbit coupling. Such an energy holds a constant of the PAW file, so only its shift is given, from a reference in the same supercell. Our own code aligns each cell with the perfect one by its far atoms' core levels, and takes out the potential of a charged defect's images, as Kumagai and Oba's point charges (Phys. Rev. B 89, 195205) in the crystal's calculated static permittivity. Bader charges are from critic2, with the smooth valence density summed in the whole density's basins, so they can differ from all-electron ones. The warm-ups start from neutral atoms' density, which in a charged cell draws a harmless warning from VASP's mixer (BRMIX).", "definitions": "A positive shift is to a higher binding energy. It's that between two peaks of one sample, with one Fermi level, in the limit of few defects. A defect that moves the Fermi level also moves all the peaks together, which isn't counted. A charged defect's own potential is counted, with no screening by free carriers or by a nearby defect of the other sign. The initial-state part is from the Kohn–Sham core level in the ground state, and the screening part is the rest, which is negative where the electrons screen the hole better than at the reference. The final state is the one that an SCF with a closed shell reached, and there are no satellites, widths or intensities. Few atoms lie beside a dilute defect, so a shift doesn't show that its peak could be seen. A small v is a vacancy.", "lab_check": "This method missed its lab check, whose mark was a mean miss of 25%. On 36 shifts of a host's atom with one or two known bonds changed, r²SCAN's mean miss was 0.63 eV, or 56% of the measured shifts' mean size (59% in HSE06 and 52% in PBEsol). Of the 34 that were measured at 0.3 eV or more, it gave 33 the right sign and 1 almost no shift, but it gave the smaller shift of Si–H in silicon the wrong sign. All are lines of O, C, Si, Ge or As, so no metal's line was checked, and none was measured at a lone defect in a bulk crystal. They are of the same bond at a surface, at an interface or in a film, where its strain, screening and charge differ. Our shift was too large in 13 of the 14 where our defect was charged (mostly O–H), and too small in 15 of the 22 where it was neutral. On 6 shifts between two forms of a guest, mostly in heavily doped or implanted samples, r²SCAN's mean miss was 2.55 eV (89%), with every sign right. Most of that miss is from two shifts in SiO₂ between forms of opposite charge, which it made about 2.5 times too large.", "known_error": "In our tests in r²SCAN, a cell about twice as large moved 35 shifts at 16 charged defects by a mean 0.02 eV (1.5% of their mean size) and at most 0.08, and 12 shifts at 6 neutral ones by a mean 0.04 eV (6%) and at most 0.15, at a deep defect in silicon. A cutoff of 600 eV with harder PAW files for the light elements moved 20 shifts by a mean 0.01 eV (0.7%). Like atoms' core levels in the perfect cells differ by up to 0.04 eV, and mostly by under 0.01, so a shift of under 0.1 eV means little. Searching 61 defects again, with three times the random moves, found a lower state at 7 of their 183 stable charges (4%).", "lines": [{"line": "Zn 2p", "atom": "Zn1", "which": "the defect's own Zn", "neighbours_in_r²SCAN": "1 O at 2.01 Å and 2 Cu at 2.44 to 2.58 Å", "Bader_charge_in_r²SCAN_e": 0.39, "against": "the line of Zn_Cu(+1) in the same crystal", "note": "With the hole the far atoms feel only part of the charge that they do of a hole in the perfect crystal (63% in r²SCAN). So some charge may have fallen towards that hole, or another final state may lie close by, and this shift is less sure. With the hole in the reference the lowest empty level lies only 0.05 eV in r²SCAN above the highest filled one, at this k-point, and the far atoms feel only part of the charge that they do of a hole in the perfect crystal (66% in r²SCAN). So some charge may have fallen towards that hole, or another final state may lie close by, and this shift is less sure.", "shift_eV": {"r²SCAN": -2.04, "HSE06": -2.56}, "no_value": {"PBEsol": "Its reference gave no value. With the core hole, the far atoms feel about half of the usual charge or less, by a rough test of ours. So unless a filled defect level is only polarised, the valence band may have given the defect much of an electron, leaving a hole spread over the cell, whose energy this cell can't give."}, "agreement_between_methods": "The two methods agree on the sign. They span 0.52 eV, or 23% of their mean size.", "parts_in_r²SCAN_eV": {"initial_state": -1.78, "screening": -0.26}, "alignment_and_images_included_in_r²SCAN_eV": -0.9, "reference_sites_in_r²SCAN": [{"neighbours": "2 O at 1.85 Å", "Bader_charge_e": 1.02}]}, {"line": "Cu 2p", "atom": "Cu3", "which": "the Cu whose bonds the defect changes most, or one of several such, which is on or near a site of its own, 1.5 Å from the nearest part of the defect", "neighbours_in_r²SCAN": "1 O at 1.94 Å, 2 Cu at 2.34 to 2.38 Å and 1 Zn at 2.58 Å", "Bader_charge_in_r²SCAN_e": 0.19, "against": "the line of Cu in the perfect crystal", "note": "With the hole the far atoms feel only part of the charge that they do of a hole in the perfect crystal (48% in r²SCAN, 73% in HSE06 and 39% in PBEsol). So some charge may have fallen towards that hole, or another final state may lie close by, and this shift is less sure.", "shift_eV": {"r²SCAN": -0.59, "HSE06": -0.8, "PBEsol": -0.49}, "agreement_between_methods": "The three methods agree on the sign. They span 0.31 eV, or 49% of their mean size.", "parts_in_r²SCAN_eV": {"initial_state": -0.41, "screening": -0.18}, "alignment_and_images_included_in_r²SCAN_eV": -0.46, "reference_sites_in_r²SCAN": [{"neighbours": "2 O at 1.84 Å", "Bader_charge_e": 0.55}]}, {"line": "O 1s", "atom": "O5", "which": "the O whose bonds the defect changes most, or one of several such, which is on or near a site of its own, 2.0 Å from the nearest part of the defect", "neighbours_in_r²SCAN": "3 Cu at 1.84 to 1.86 Å and 1 Zn at 2.01 Å", "Bader_charge_in_r²SCAN_e": -1.13, "against": "the line of O in the perfect crystal", "note": "With the hole the far atoms feel only part of the charge that they do of a hole in the perfect crystal (72% in PBEsol). So some charge may have fallen towards that hole, or another final state may lie close by, and this shift is less sure.", "shift_eV": {"r²SCAN": -0.95, "HSE06": -1.04, "PBEsol": -0.9}, "agreement_between_methods": "The three methods agree on the sign. They span 0.14 eV, or 15% of their mean size.", "parts_in_r²SCAN_eV": {"initial_state": -0.68, "screening": -0.27}, "alignment_and_images_included_in_r²SCAN_eV": -0.45, "reference_sites_in_r²SCAN": [{"neighbours": "4 Cu at 1.84 Å", "Bader_charge_e": -1.1}]}], "structure_in_r²SCAN": {"shape": "One Zn lies 0.48 Å from a 2-fold site of Cu, with 1 O at 2.01 Å and 2 Cu at 2.44 to 2.58 Å. A 4-fold site of O is empty, 1.52 Å from the Zn. Of the host's other atoms, these have drawn together: Cu–Cu from 3.00 to 2.34 Å, Cu–Cu from 3.00 to 2.38 Å and Cu–Cu from 3.00 to 2.37 Å.", "largest_force_eV_per_Å": 0.04, "triplet_above_the_closed_shell_at_this_structure_and_k_point_eV": 0.21, "nearest_and_most_shifted_atoms": {"columns": "atom, x, y and z (Å from the defect's middle), Bader charge (e), and initial-state shift (eV; Cu 2p, O 1s and Zn 2p) from its own site in the perfect crystal, or for one of the defect's own atoms from its reference", "rows": ["Zn1 0.460 0.526 0.304 +0.39 -1.78", "Cu2 -1.431 0.156 -1.197 +0.21 -0.39", "Cu3 0.224 -1.555 -1.199 +0.19 -0.41", "Cu4 -1.485 -1.599 0.402 +0.17 -0.53", "O5 1.529 1.488 1.713 -1.13 -0.68", "Cu6 0.627 2.663 -1.390 +0.52 -0.46", "Cu7 2.722 0.567 -1.396 +0.54 -0.31", "Cu8 -1.475 2.634 0.704 +0.54 -0.42", "Cu9 2.670 -1.580 0.706 +0.55 -0.27", "Cu10 2.680 2.623 0.789 +0.53 -0.46", "Cu11 -1.543 0.526 2.865 +0.55 -0.35", "O12 1.725 1.659 -2.512 -1.10 -0.44", "Cu13 0.595 2.613 2.852 +0.53 -0.46", "Cu14 2.629 0.488 2.806 +0.53 -0.42", "Cu15 0.579 -1.627 2.858 +0.56 -0.33", "O16 -2.396 1.454 -2.266 -1.11 -0.56", "O17 1.564 -2.450 -2.282 -1.11 -0.59", "Cu18 -1.531 -3.621 -1.373 +0.52 -0.67", "Cu19 -3.588 -1.596 -1.370 +0.54 -0.50", "O20 -2.482 -2.511 1.791 -1.11 -0.61", "O21 -2.720 -2.758 -2.545 -1.09 -0.69"]}, "references": {"Zn_Cu(+1)": "One Zn lies on a 2-fold site of Cu, with 2 O at 1.85 Å."}, "primitive_cell_Å": ["4.2470 0.0000 0.0000", "0.0000 4.2470 0.0000", "0.0000 0.0000 4.2470"], "supercell_matrix": [[-2, 1, 2], [2, -2, 1], [2, 1, 2]], "nearest_image_Å": 12.7}, "run_times": ["r²SCAN relaxation in VASP, with core levels and a triplet's single point, 2 runs (119 to 120 atoms): 1,262 to 1,854 s each on 16 vCPUs (AMD EPYC).", "r²SCAN relaxation of the perfect cell in VASP, with core levels (120 atoms): 454 s on 16 vCPUs (AMD EPYC).", "r²SCAN single point in VASP, and its Bader charges in critic2, 3 runs (119 to 120 atoms): 253 to 458 s each on 16 vCPUs (AMD EPYC, Intel Xeon).", "r²SCAN single points without a core hole and with each, in VASP, from a semilocal warm-up, 4 runs (119 to 120 atoms): 516 to 1,233 s each on 16 vCPUs (AMD EPYC).", "HSE06 single point without a core hole, in VASP, from a semilocal warm-up, 3 runs (119 to 120 atoms): 1,407 to 2,066 s each on 16 vCPUs (AMD EPYC, Intel Xeon).", "HSE06 single point with a core hole, in VASP, from a semilocal warm-up, 6 runs (119 to 120 atoms): 1,105 to 2,310 s each on 16 vCPUs (AMD EPYC, Intel Xeon).", "PBEsol single points without a core hole and with each, in VASP, from a semilocal warm-up, 4 runs (119 to 120 atoms): 308 to 494 s each on 16 vCPUs (AMD EPYC, Intel Xeon).", "PBEsol single point without a core hole, in VASP, from a semilocal warm-up (120 atoms): 175 s on 16 vCPUs (AMD EPYC)."]}